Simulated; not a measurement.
{"formula": "Ti2Si", "space_group": "Pnma", "property": "relaxed structure and formation energy", "method": {"name": "r²SCAN", "program": "dft", "known_error": "On alloys and other crystals with few anions or none in our tests, it missed measured formation enthalpies by 0.05 eV per atom and volumes by 1.5% on average. Its competing phases and elements may have used any of our builds. Put on one zero, their energies agreed within 0.13 meV per atom in nine of ten, but about one magnetic run in fifty ended in another state."}, "notes": ["A learned potential took the relaxation's first steps, and DFT finished it. No distortion of lower symmetry was looked for, except any that an order of spins or orbitals brings, so the crystal may be unstable against one.", "The hull is built from a list of measured and predicted phases of these elements, in the same method. Most of those were relaxed by a learned potential and then loosely by DFT, which in a few left the potential's cell as it was.", "In our tests the cohesive energies of 22 transition metals missed by 0.4 eV per atom on average, and a compound carries its elements' errors in proportion.", "The states at the Fermi level are averaged over about 0.1 eV.", "A label such as Ti1 counts that element's sites, in the structure's order.", "The formation energy is relative to ω-Ti (lower in r²SCAN than its usual form) and diamond Si."], "caution": "Some of these results are doubtful; see the notes after them.", "values": {"formation_energy_eV_per_atom": -0.641, "energy_above_hull_meV_per_atom": 74, "cohesive_energy_eV_per_atom": 5.32, "band_gap_eV": 0.0, "states_at_fermi_level_per_eV_per_atom": 0.79, "unenhanced_sommerfeld_coefficient_mJ_per_K2_per_mol_of_atoms": 1.86, "density_g_per_cm3": 4.5, "volume_Å3_per_atom": 15.22, "magnetic_order": "antiferromagnetic", "kind_of_order_is_decided_in_this_method": false, "net_moment_μB_per_formula_unit": 0.0, "dimensions_of_bonding": 3, "is_polar": false, "nearest_neighbours_Å": {"Ti–Si": 2.63}, "neighbours": {"Ti1": "5 Si (2 at 2.64 and 3 at 2.75 Å) and 9 Ti (6 at 2.79 to 2.97 and 3 at 3.37 to 3.48 Å)", "Ti2": "5 Si at 2.63 to 2.98 Å and 9 Ti (6 at 2.75 to 2.97 and 3 at 3.37 to 3.48 Å)", "Si": "10 Ti at 2.63 to 2.98 Å"}, "shortest_distances_of_other_pairs_Å": {"Si–Si": 3.18}, "lowest_mixture_of_other_formulas": [{"formula": "Ti5Si3", "space_group": "P6_3/mcm", "share_of_atoms": 0.889, "formation_energy_eV_per_atom": -0.802, "structure_is_from": "the Materials Project"}, {"formula": "Ti", "share_of_atoms": 0.111}], "energy_above_that_mixture_meV_per_atom": 73}, "structure": {"cell": {"a": 5.326, "b": 4.223, "c": 8.122}, "sites": [["Ti", "4c", 0.0982, 0.25, 0.1901], ["Ti", "4c", 0.1569, 0.25, 0.5331], ["Si", "4c", 0.1913, 0.25, 0.8575]], "relaxed_in": "r²SCAN", "before_relaxation": {"source": "a calculated one from the Open Quantum Materials Database", "space_group": "Pnma", "cell": {"a": 5.305, "b": 4.24, "c": 8.123}, "sites": [["Ti", "4c", 0.1013, 0.25, 0.1914], ["Ti", "4c", 0.158, 0.25, 0.5329], ["Si", "4c", 0.1904, 0.25, 0.8583]]}}, "notes_on_the_results": {"notes": ["The crystal lies 74 meV per atom above another structure of this formula, one built by analogy with a form of Hf₂Si, in space group I4/mcm. That structure has a formation energy of −0.714 eV per atom and 15.4 Å³ per atom, and is listed with 6 atoms in its primitive cell. On its own mesh of k-points, that structure's gap is zero in r²SCAN.", "The magnetic order is undecided, since the lowest states are too close to rank with confidence. DFT often gives a metal weak moments that the real one lacks, so this one's may not be real."]}, "run_times": {"relaxation_and_ground_state": ["The learned potential PET-MAD, first guess at the structure, which DFT may not use (12 atoms): 10 s on 4 vCPUs (Intel Xeon).", "r²SCAN single point, 2 runs (12 atoms): 13 s (48 k-points, spin-polarised) and 13 s (240 k-points, light settings) on 4 vCPUs (AMD EPYC).", "r²SCAN single point, 15 runs: from 9 s (12 atoms, 240 k-points, spin-polarised, light settings) to 63 s (24 atoms, 128 k-points, spin-polarised, light settings) on 16 vCPUs, summing to 6.0 min.", "r²SCAN relaxation, 3 runs (12 atoms, 210 k-points): from 13 s (7 steps) to 32 s (spin-polarised, 6 steps) on 16 vCPUs (AMD EPYC), summing to 69 s.", "r²SCAN single point, 3 runs (spin-polarised, light settings): from 69 s (24 atoms, 120 k-points) to 2.5 min (12 atoms, 240 k-points) on 16 vCPUs (AMD EPYC), summing to 5.4 min.", "r²SCAN single point with band energies (12 atoms, 500 k-points, bands at 366 k-points, spin-polarised): 37 s on 16 vCPUs (AMD EPYC).", "Together these used 3.5 vCPU-hours."]}}